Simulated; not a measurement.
{"formula": "K2MnCl5", "space_group": "I4mm", "property": "relaxed structure and formation energy", "method": {"name": "r²SCAN+U+rVV10 (U = 1.7 eV on Mn)", "program": "dft", "known_error": "On oxides and halides with a U in our tests, it missed measured formation enthalpies by 0.03 eV per atom and volumes by 2% on average. Its competing phases and elements may have used any of our builds. Put on one zero, their energies agreed within 0.13 meV per atom in nine of ten, but about one magnetic run in fifty ended in another state."}, "notes": ["A learned potential took the relaxation's first steps, and DFT finished it. No distortion of lower symmetry was looked for, except any that an order of spins or orbitals brings, so the crystal may be unstable against one.", "The hull is built from a list of measured and predicted phases of these elements, in the same method. Most of those were relaxed by a learned potential and then loosely by DFT, which in a few left the potential's cell as it was.", "The energies of the metals with a U, and of O₂, F₂ and Cl₂, each have a shift that is fitted to measured formation enthalpies.", "A label such as Cl1 counts that element's sites, in the structure's order.", "The formation energy is relative to bcc K, Mn's fitted energy and Cl₂'s fitted energy.", "Our list of phases has no other structure of this formula, so none was compared.", "In our tests on five chlorides and bromides, the gap in r²SCAN with a U was up to 1.5 eV too narrow.", "r²SCAN+U+rVV10 can choose the wrong magnetic order, or give one to a crystal that really has none."], "caution": "Some of these results are doubtful; see the notes after them.", "structure": {"cell": {"a": 7.075, "c": 8.922}, "sites": [["K", "4b", 0, 0.5, 0], ["Mn", "2a", 0, 0, 0.2202], ["Cl", "2a", 0, 0, 0.9597], ["Cl", "8c", 0.2273, 0.2273, 0.2575]], "relaxed_in": "r²SCAN+U+rVV10 (U = 1.7 eV on Mn)", "before_relaxation": {"source": "a calculated one from the Alexandria database", "space_group": "I4mm", "cell": {"a": 7.25, "c": 9.196}, "sites": [["K", "4b", 0, 0.5, 0], ["Mn", "2a", 0, 0, 0.2213], ["Cl", "2a", 0, 0, 0.9688], ["Cl", "8c", 0.2214, 0.2214, 0.2604]]}}, "values": {"formation_energy_eV_per_atom": -1.755, "energy_above_hull_meV_per_atom": 47, "band_gap_eV": 0.84, "gap_is_direct": false, "least_direct_gap_eV": 1.07, "density_g_per_cm3": 2.31, "volume_Å3_per_atom": 27.91, "magnetic_order": "ferromagnetic", "kind_of_order_is_decided_in_this_method": true, "net_moment_μB_per_formula_unit": 4.0, "dimensions_of_bonding": 3, "is_polar": true, "nearest_neighbours_Å": {"Mn–Cl": 2.3, "K–Cl": 3.31}, "neighbours": {"K": "10 Cl (4 at 3.31, 4 at 3.40 and 2 at 3.56 Å)", "Mn": "5 Cl (4 at 2.30 and 1 at 2.32 Å) [MnCl₅ square pyramid]", "Cl1": "1 Mn at 2.32 Å and 4 K at 3.56 Å", "Cl2": "1 Mn at 2.30 Å and 4 K (2 at 3.31 and 2 at 3.40 Å)"}, "lowest_mixture_of_other_formulas": [{"formula": "K2MnCl6", "space_group": "Fm-3m", "share_of_atoms": 0.562, "formation_energy_eV_per_atom": -1.639, "structure_is_from": "the Materials Project"}, {"formula": "K4MnCl6", "space_group": "R-3c", "share_of_atoms": 0.229, "formation_energy_eV_per_atom": -2.097, "structure_is_by_analogy": true}, {"formula": "KMnCl3", "space_group": "Pnma", "share_of_atoms": 0.208, "formation_energy_eV_per_atom": -1.919, "structure_is_from": "the Materials Project"}], "energy_above_that_mixture_meV_per_atom": 47}, "notes_on_the_results": {"notes": ["Occupations of the d shells' natural orbitals, out of 1 for each spin, with U = 1.7 eV on Mn: Mn, majority 1.00 × 3, 0.98, 0.62 and minority 0.25, 0.15, 0.07 × 2, 0.06.", "The electrons with a U may settle in several states, and this is the lowest that a search found in this cell.", "The band gap is indirect, from Γ to the zone-boundary point k = (0.5, 0.5, 0.5). Both edges of the gap belong to the majority spin. The least direct gap within one spin lies at Γ. Here k is in the reciprocal axes of the conventional cell."]}, "run_times": {"relaxation_and_ground_state": ["The learned potential PET-OMat, first guess at the structure, which DFT may not use (8 atoms): 7 s on 4 vCPUs (AMD EPYC).", "r²SCAN+U+rVV10 single point, 12 runs (spin-polarised): from 7 s (8 atoms, 3×3×3 k-mesh, light settings) to 45 s (8 atoms, 256 k-points) on 4 vCPUs, summing to 3.6 min.", "r²SCAN+U+rVV10 single point, 5 runs (spin-polarised): from 7 s (16 atoms, 48 k-points, light settings) to 54 s (32 atoms, 64 k-points) on 16 vCPUs, summing to 2.1 min.", "r²SCAN+U+rVV10 search for the lowest filling of the orbitals, 2 runs (8 atoms, 16 k-points, spin-polarised, light settings): 13 to 24 s each on 4 vCPUs (Intel Xeon).", "r²SCAN+U+rVV10 relaxation, 2 runs (8 atoms, spin-polarised): 8 s (75 k-points, 6 steps) and 9 s (5×5×5 k-mesh, 2 steps) on 16 vCPUs.", "r²SCAN+U+rVV10 single point with band energies, 2 runs (8 atoms, 256 k-points, spin-polarised): 7 s (bands at 7 k-points) and 20 s (bands at 59 k-points) on 16 vCPUs.", "Together these used 63 vCPU-minutes."]}}